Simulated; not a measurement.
{"formula": "TlF", "space_group": "Pbcm", "property": "surface energy and band edges", "of": {"face": "(2 0 1)", "termination": "Tl, with F at 0.65 Å, Tl at 1.30 Å and F at 1.95 Å beneath it as cut"}, "method": {"name": "r²SCAN+rVV10 on a slab, with HSE06 for the band edges that are marked so", "program": "dft", "known_error": "In our tests on ten faces, ionisation energies were on average 0.4 eV off in HSE06 and 0.8 in r²SCAN, and up to 1.1 and 1.7 too low (MgO), and seven faces' affinities 0.3 and 0.4 eV off on average, and up to 0.9 and 1.2; the surface energy is untested."}, "notes": ["Layers, chains or molecules can stay where the learned potential left them, with forces under the limit, so the outer atoms' moves are unsure.", "The cut isn't flat, but goes round some atoms.", "The cut breaks 6.3 Tl–F (2.66 Å) bonds per nm², for the two new faces together.", "The slab is bare and stoichiometric. A learned potential (PET-OMat) chose its cut and starting positions, from which r²SCAN+rVV10 relaxed it, with its middle held. A reconstruction may have been missed.", "The remaining notes are on the crystal's structure and ground state.", "Without spin–orbit coupling, the gap in r²SCAN+rVV10 of a halide of Tl or Pb is typically about 10% too narrow.", "With spin–orbit coupling a gap in r²SCAN+rVV10 is usually too narrow, so it needn't be nearer the real one than the gap without."], "values": {"surface_energy_J_per_m2": 0.27, "ionisation_energy_eV": 5.93, "electron_affinity_eV": 2.82, "ionisation_energy_hse06_eV": 6.14, "electron_affinity_hse06_eV": 2.55, "gap_at_face_eV": 3.11, "tensile_surface_stress_averaged_over_directions_N_per_m": 0.1, "outer_atoms_move_out_from_slab_middle_A": {"Tl": -0.1}}, "structure": {"cell": {"a": 6.051, "b": 5.384, "c": 5.022}, "sites": [["Tl", "4d", 0.2384, 0.0132, 0.25], ["F", "4d", 0.3637, 0.5689, 0.25]], "relaxed_in": "r²SCAN+rVV10", "starting_structure": "a measured one from the Crystallography Open Database", "slab": {"atoms": 56, "thickness_A": 18.1, "surface_cell": {"a": 5.38, "b": 11.73, "gamma": 90.0}}}, "ground_state": {"method": "r²SCAN+rVV10", "program": "dft", "energy_above_hull_meV_per_atom": 0, "magnetic_order": "none"}, "notes_on_the_results": {"notes": ["The values leave out spin–orbit coupling, which takes the crystal's gap from 3.11 to 2.95 eV, and can move both band edges.", "Another cut of this face gives 0.37 J/m².", "The remaining notes are on the crystal's structure and ground state.", "Its volume ends 6% smaller than in the measured structure from which it began. The calculation leaves out thermal and zero-point expansion."]}, "run_times": {"this_property": ["The learned potential PET-OMat, first guess at the structure, which DFT may not use (8 atoms): 15 s on 4 vCPUs (AMD EPYC).", "The learned potential PET-OMat, screening and relaxations of candidate slabs, 3 runs (at most 128 atoms): from 25 s (1 face) to 2.1 min (12 faces) on 16 vCPUs, summing to 3.4 min.", "r²SCAN+rVV10 relaxation in a fixed cell, 8 runs (cell with vacuum): from 10 s (32 atoms, 12 k-points, 2 steps) to 78 s (40 atoms, 6 k-points, 9 steps) on 16 vCPUs (Intel Xeon), summing to 4.5 min.", "r²SCAN+rVV10 single point, 6 runs: from 7 s (8 atoms, 4×4×4 k-mesh) to 22 s (24 atoms, 16 k-points, cell with vacuum) on 4 vCPUs (Intel Xeon), summing to 72 s.", "r²SCAN+rVV10 single point, 9 runs (cell with vacuum): from 18 s (24 atoms, 16 k-points) to 34 s (40 atoms, 8 k-points) on 16 vCPUs, summing to 3.5 min.", "r²SCAN+rVV10 single point with band energies, 4 runs (cell with vacuum): from 33 s (32 atoms, 16 k-points, bands at 28 k-points) to 2.1 min (56 atoms, 8 k-points, bands at 22 k-points) on 16 vCPUs (Intel Xeon), summing to 5.0 min.", "r²SCAN+rVV10 single point with band energies, 2 runs (8 atoms, bands at 1 k-point): 4 s (54 k-points) and 5 s (36 k-points) on 4 vCPUs (Intel Xeon).", "HSE06 single point with band energies (8 atoms, 36 k-points, bands at 4 k-points): 15 s on 16 vCPUs (AMD EPYC).", "HSE06 single point, 4 runs (cell with vacuum): from 19 s (24 atoms, 6 k-points) to 3.7 min (40 atoms, 6 k-points) on 16 vCPUs (Intel Xeon), summing to 7.0 min.", "Together these used 6.4 vCPU-hours.", "These runs were for 4 cuts of its faces together."]}}